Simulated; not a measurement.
{"formula": "Bi2Se3", "space_group": "P2_1/m", "property": "phonon spectrum", "method": {"name": "harmonic phonons by finite displacements in r²SCAN+rVV10", "program": "The DFT code for the forces and phonopy 4.13 for the dynamical matrices, with our own scripts for the force constants, their interpolation and the sums", "known_error": "In our tests of r²SCAN on insulators without moments, the highest optical frequency at Γ, without any longitudinal shift, was typically 1.3% from the measured one (91 crystals) and the entropy at 298 K 1.2% (62), with nine in ten within about 6 and 4%, but one soft polar mode was 30% too low. Those tests had phonopy's usual interpolation, and not this one, which hasn't been tested against measurement. It's least sure for the softest sound waves, which it can make too stiff or too soft, and so for the displacements, above all in layers, chains or molecules."}, "notes": ["The force constants are from frozen waves at 8 distinct wavevectors, on a superlattice that is at least 8 Å across. One further wave was calculated apart, and the interpolation doesn't use it.", "The LO–TO splitting is from Born charges and ε∞ found by perturbation theory with r²SCAN.", "The optical frequencies at Γ are without the shift of the longitudinal modes.", "On a superlattice under 10 Å across the displacements may be off by 5% or more, since it has few of the long waves on which they rest.", "The sums over the modes are given whether or not the crystal survives to each temperature, and leave out anharmonicity and thermal expansion.", "An instability between the calculated wavevectors could be missed, as could a weak one to a uniform strain.", "The Debye temperature is that of a Debye spectrum with the same mean frequency, and can lie far from the usual one, which rests on the sound waves.", "Wavevectors q are in the reciprocal axes of the conventional cell.", "The vibrations are calculated without spin–orbit coupling, which can shift them with such heavy atoms.", "The remaining notes are on the crystal's structure and ground state.", "Without spin–orbit coupling, the gap in r²SCAN+rVV10 of a compound of Pb, Bi or Po can be far wider than the real one, as it is in PbTe and Bi₂Te₃.", "With spin–orbit coupling a gap in r²SCAN+rVV10 is usually too narrow, so it needn't be nearer the real one than the gap without."], "structure": {"cell": {"a": 7.2, "b": 4.139, "c": 10.261, "beta": 88.39}, "sites": [["Bi", "2e", 0.0953, 0.25, 0.1455], ["Bi", "2e", 0.747, 0.25, 0.5175], ["Se", "2e", 0.0756, 0.25, 0.6666], ["Se", "2e", 0.4246, 0.25, 0.329], ["Se", "2e", 0.752, 0.25, 0.0148]], "relaxed_in": "r²SCAN+rVV10", "starting_structure": "a calculated one from the Alexandria database"}, "values": {"has_imaginary_modes": false, "highest_frequency_cm-1": 181, "optical_frequencies_at_gamma_cm-1": [38, 43, 44, 47, 50, 55, 56, 75, 77, 83, 84, 90, 103, 117, 120, 125, 128, 132, 136, 137, 138, 155, 157, 163, 170, 173, 178], "highest_longitudinal_frequency_at_gamma_cm-1": 181, "frequencies_at_zone_boundary_cm-1": {"q = (1/2, 0, 1/2)": [16, 25, 31, 35, 36, 43, 55, 56, 62, 65, 67, 83, 83, 87, 95, 102, 117, 123, 128, 135, 136, 136, 137, 149, 157, 158, 161, 163, 170, 180], "q = (0, 0, 1/2)": [16, 25, 31, 33, 38, 47, 50, 50, 50, 56, 77, 80, 80, 93, 99, 110, 119, 120, 124, 129, 136, 138, 143, 151, 157, 158, 164, 171, 178, 179], "q = (1/2, 0, 0)": [20, 21, 31, 36, 41, 47, 53, 53, 60, 62, 69, 79, 79, 84, 104, 108, 113, 119, 125, 132, 135, 136, 145, 148, 149, 155, 165, 169, 171, 179], "q = (1/2, 1/2, 1/2)": [39, 39, 49, 49, 52, 52, 57, 57, 72, 72, 84, 84, 88, 88, 105, 105, 117, 117, 125, 125, 137, 137, 139, 139, 147, 147, 155, 155, 165, 165], "q = (1/2, 1/2, 0)": [40, 40, 44, 44, 51, 51, 58, 58, 75, 75, 76, 76, 91, 91, 96, 96, 114, 114, 130, 130, 136, 136, 139, 139, 152, 152, 157, 157, 162, 162], "q = (0, 1/2, 0)": [40, 40, 49, 49, 56, 56, 58, 58, 75, 75, 84, 84, 88, 88, 100, 100, 120, 120, 128, 128, 134, 134, 142, 142, 147, 147, 154, 154, 161, 161], "q = (0, 1/2, 1/2)": [40, 40, 50, 50, 53, 53, 66, 66, 72, 72, 76, 76, 90, 90, 98, 98, 124, 124, 127, 127, 136, 136, 143, 143, 146, 146, 153, 153, 162, 162]}, "dispersion_cm-1": {"(ζ, 0, 0)": {"ζ = 0": [0, 0, 0, 38, 43, 46, 47, 50, 55, 63, 75, 77, 83, 84, 90, 109, 120, 125, 128, 132, 136, 137, 138, 149, 156, 157, 163, 173, 176, 181], "ζ = 1/4*": [15, 17, 24, 37, 43, 47, 47, 54, 55, 65, 73, 79, 81, 84, 96, 111, 119, 119, 124, 132, 136, 137, 141, 149, 153, 157, 164, 171, 173, 180], "ζ = 1/2": [20, 21, 31, 36, 41, 47, 53, 53, 60, 62, 69, 79, 79, 84, 104, 108, 113, 119, 125, 132, 135, 136, 145, 148, 149, 155, 165, 169, 171, 179]}, "(0, ζ, 0)": {"ζ = 0": [0, 0, 0, 38, 43, 44, 47, 50, 55, 56, 75, 83, 84, 90, 103, 117, 120, 125, 128, 132, 135, 137, 138, 155, 157, 163, 169, 170, 173, 178], "ζ = 1/4*": [28, 34, 38, 38, 46, 55, 60, 65, 72, 77, 78, 83, 100, 106, 113, 114, 116, 123, 124, 128, 129, 130, 132, 144, 145, 152, 158, 162, 167, 171], "ζ = 1/2": [40, 40, 49, 49, 56, 56, 58, 58, 75, 75, 84, 84, 88, 88, 100, 100, 120, 120, 128, 128, 134, 134, 142, 142, 147, 147, 154, 154, 161, 161]}, "(0, 0, ζ)": {"ζ = 0": [0, 0, 0, 38, 43, 43, 47, 50, 55, 74, 75, 77, 83, 84, 90, 114, 120, 125, 128, 132, 136, 137, 138, 155, 157, 160, 163, 173, 176, 179], "ζ = 1/4*": [12, 16, 22, 35, 38, 46, 49, 50, 55, 63, 77, 79, 83, 89, 93, 113, 120, 123, 124, 130, 136, 138, 141, 154, 156, 159, 164, 172, 177, 179], "ζ = 1/2": [16, 25, 31, 33, 38, 47, 50, 50, 50, 56, 77, 80, 80, 93, 99, 110, 119, 120, 124, 129, 136, 138, 143, 151, 157, 158, 164, 171, 178, 179]}}, "density_of_states": {"bin_width_cm-1": 10, "percent_of_modes": [0, 1, 2, 8, 7, 7, 5, 6, 5, 4, 6, 6, 11, 9, 6, 8, 7, 3, 0]}, "mean_frequency_cm-1": 102, "mean_frequency_by_element_cm-1": {"Bi": 74, "Se": 120}, "debye_temperature_of_the_mean_frequency_K": 195, "widest_gap_cm-1": 0, "zero_point_energy_meV_per_atom": 18.9, "vibrational_free_energy_meV_per_atom": {"50 K": 17, "100 K": 9, "200 K": -21, "298 K": -63, "600 K": -237, "1000 K": -528}, "vibrational_entropy_J_per_K_mol_atoms": {"50 K": 9.0, "100 K": 20.9, "200 K": 36.4, "298 K": 46.0, "600 K": 63.2, "1000 K": 75.9}, "isochoric_heat_capacity_J_per_K_mol_atoms": {"50 K": 13.2, "100 K": 20.5, "200 K": 23.7, "298 K": 24.4, "600 K": 24.8, "1000 K": 24.9}, "isochoric_specific_heat_at_298_K_J_per_g_K": 0.186, "mean_on_site_force_constant_N_per_m": {"Bi": 89, "Se": 73}, "rms_displacement_along_one_axis_at_298_K_Å": {"Bi": 0.12, "Se": 0.114}, "rms_displacement_along_one_axis_at_0_K_Å": {"Bi": 0.038, "Se": 0.046}, "rms_displacement_by_axis_at_298_K_Å": {"Bi": {"a": 0.131, "b": 0.102, "c": 0.123}, "Se": {"a": 0.117, "b": 0.105, "c": 0.119}}}, "measured": ["Measured on Bi2Se3 (R-3m): Debye temperature 182 K (calorimetric, low-temperature specific heat).", "Measured on Bi2Se3 (R-3m): Debye temperature 182 K.", "Measured on Bi2Se3 (R-3m): heat capacity 124.3 J/(mol K) (298 K).", "Measured on Bi2Se3 (R-3m): heat capacity 132.6 J/(mol K) (single crystal, 298.15 K, low-temperature calorimetry).", "Measured on Bi2Se3 (R-3m): heat capacity 124.3 J/(mol K), or 24.86 J/(K·mol of atoms) (298 K).", "Measured on Bi2Se3 (rhombohedral alpha, R-3m): highest zone-centre phonon 172 cm⁻¹ (single crystal, Raman spectroscopy).", "Measured on Bi2Se3 (R-3m): highest zone-centre phonon 174.5 cm⁻¹ (single crystal, Raman scattering).", "Measured on Bi2Se3 (R-3m): standard entropy 240 J/(mol K) (298 K, value quoted from thermochemical handbooks).", "Measured on Bi2Se3 (R-3m): standard entropy 239.7 J/(mol K) (298 K).", "Measured on Bi2Se3 (R-3m): standard entropy 47.94 J/(K·mol of atoms) (298 K)."], "ground_state": {"method": "r²SCAN+rVV10", "program": "dft", "energy_above_hull_meV_per_atom": 13, "magnetic_order": "none"}, "notes_on_the_results": {"notes": ["For the interpolation, each force constant, apart from the dipoles' part, which is summed by Ewald's method, is shared among its pair's periodic images, with weights that fall as the seventh power of their distance, and the shares are then adjusted to meet Born and Huang's conditions of rotational invariance and zero stress. That leaves the modes at the superlattice's own wavevectors as they were calculated.", "Calculated apart, the lowest mode is 15 cm⁻¹ at q = (1/4, 0, −1/4), where the interpolation gives 13.", "The zone's boundary is listed only where a wave doubles the cell. The softest mode there has 62% of its kinetic energy on Bi and 38% on Se.", "The spectrum has no gap wider than 6 cm⁻¹.", "The dispersion's lines are in the reciprocal axes of the conventional cell, and run from Γ up to the wave that doubles the primitive cell. A point with * is interpolated, which is least sure for the lowest branches, and can make a real mode imaginary, or an imaginary one real. At ζ = 0 the longitudinal modes have their shift for that direction. On a superlattice under 10 Å across, a low mode with * can be off by half or more, as one was in our test of HfVGe.", "The remaining notes are on the crystal's structure and ground state.", "The crystal lies 13 meV per atom above another structure of this formula, a measured one (COD 9011965) in space group R-3m."]}, "run_times": {"this_property": ["r²SCAN+rVV10 single point (10 atoms, 96 k-points): 26 s on 4 vCPUs (AMD EPYC).", "r²SCAN+rVV10 single point, 93 runs: from 10 s (10 atoms, 96 k-points) to 89 s (40 atoms, 20 k-points) on 16 vCPUs (AMD EPYC), summing to 45 min.", "r²SCAN DFPT permittivity and Born charges with their ground state (10 atoms, 72 k-points, 320-point k-mesh for the density and further k-points of its own for the field's response): 1.8 min on 16 vCPUs (AMD EPYC).", "phonopy, phonon spectrum and thermal properties from given force constants (10 atoms): 2 s on 4 vCPUs (Intel Xeon).", "phonopy, phonon spectrum and thermal properties from given force constants (10 atoms): 15 s on 1 vCPU (Intel Xeon).", "phonopy, phonon density of states from given force constants (10 atoms): 5 s on 1 vCPU (Intel Xeon).", "phonopy, phonon dispersion from given force constants (10 atoms): 1 s on 1 vCPU (Intel Xeon).", "Together these used 13 vCPU-hours."]}}